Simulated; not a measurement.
{"property": "capture of carriers at a defect's level", "host": "germanium", "formula": "Ge", "space_group": "Fd-3m", "defect": "Mo on a site of Ge", "symbol": "Mo_Ge", "level": "(0/-1)", "series": ["Capture at the levels of Mo_Ge in germanium", "Capture at the (0/-1) level of Mo_Ge in germanium, alone and with a neighbouring defect", "Capture at the (0/-1) level of defects on a site of Ge in germanium", "Capture at the (0/-1) level of Mo on a group-IV site, in several hosts"], "method": "Every value is calculated by DFT, and not measured, in our plane-wave PAW DFT code. Each is under its method's name: the screened hybrid HSE06; DD-r²SCAN, which is r²SCAN with a share of 1/ε∞ = 0.065 of unscreened exact exchange; the middle-range hybrid HISS; or plain r²SCAN, whose gap is too narrow. The cell has 216 sites, on the measured lattice (at 298 K, doi:10.1107/S0021889875010965), with a shifted 2×2×2 k-mesh and smooth cutoffs centred on 360 eV (HSE06 and HISS) and 450 eV (DD-r²SCAN and r²SCAN). The defect's runs and the band edges take large frozen cores for Ge. Each charge's start came from a search of many sites, shapes and spins in r²SCAN and HSE06. HSE06 relaxed those starts. To find two states that a downhill path joins, one charge's structure is then given the other charge and relaxed. Each method relaxed both states at those spins, and followed each along the line through the minima, with closed shells kept unpolarised. Lower electronic states were searched for at both minima's structures, and not at the other points. The points take a looser SCF tolerance than the default, which moved a test's energy by under 0.2 meV. Where the carrier leaves its orbital on the defect, the difference of the two curves is extended as a straight line. Levels have Kumagai and Oba's correction (Phys. Rev. B 89, 195205), and count from that method's own band edges. Cross-sections follow Alkauskas, Yan and Van de Walle (Phys. Rev. B 90, 075202), on each method's anharmonic curves. All take HSE06's electron–phonon coupling with the bands within 26 meV of the edge, uncorrected for the cell's charge, and a point charge's Sommerfeld factor at HSE06's harmonic mean mass. That analysis is by our own code. There is no spin–orbit coupling, dispersion term, vibrational entropy or narrowing of the gap by vibrations.", "lab_check": {"result": "This kind missed most of the marks that were set before it was compared with measurements. Only its levels passed. The figures are HSE06's, mostly for Si, Ge and GaN, and no gate oxide or silicon nitride was checked.", "levels": "Passed in HSE06 and DD-r²SCAN, and missed in the other two. 55 of 57 were found, and missed by 0.13 eV on average (10% of the gap), and by up to 0.67. DD-r²SCAN's missed by 0.13, HISS's by 0.18 and r²SCAN's by 0.28. Differences within a host missed by 0.14 eV, which is 90% of their mean size, though those over 0.2 eV had the right sign in 93% of pairs. The only three in oxides (Ga₂O₃ and ZnO) were all about 0.4 eV too shallow (34 to 71% of their depth). HSE06's gaps of GaN and AlN are 8% too narrow, and the other hybrids' 5 to 16% too wide. Oxides' gaps may be further off.", "relaxation_energies": "Missed. 20 were too large by 0.17 eV on average (53% of the measured mean), as an offset and not a factor, and the other hybrids' were larger still. In GaN about 0.07 eV of that comes from how the measured ones are defined. Changes within a host were good to 28%, and those over 0.1 eV had the right sign in 96% of pairs. Ten phonon energies were 37% too low, largely as they leave out the ions beyond the cell.", "light": "Missed. All 16 energies were too low, by 0.45 eV on average (17%; DD-r²SCAN's missed by 12% and HISS's by 11%) and by up to 1.3 in ZnO, though changes over 0.2 eV within a host all had the right sign. Ten widths in GaN were within 11% on average, but their order was unreliable.", "cross_sections": "Missed badly. 30 of 44 got a value. The 16 that release under three times their relaxation energy were off by a median factor of 10, and by up to 10⁵. The other 14 were off by a median factor of about 6,000, and by up to 10¹⁰ or more, nearly all too low, as were all 7 at attractive centres.", "barriers": "Missed. The cross-sections' own had a value for only 11, which missed by 0.02 eV on average, or as much as their size. Of the 16 classical barriers on the curves, 8 were under 0.1 eV, and the rest were 0.12 to 2.3 eV. So a high barrier or a small cross-section here doesn't show that the real capture is slow."}, "known_error": "A random sample, of 69 levels of 25 defects, was repeated in HSE06 in a cell about twice as large, at one k-point. In gaps over 2 eV the levels moved by 0.3% of the gap on average, the relaxation energies by 1.5% of their mean and the barriers by 5% of theirs. In narrower gaps those were 1.3%, 7% and 27%, the last mostly in a few cases. Cross-sections typically moved under twofold, but at worst by over 10⁵ (in Ge). By the later, fuller set of those repeats, about one in nine distances between the minima, and one in seven Huang–Rhys factors, moved by 10% or more. Searching 26 crossings in all coordinates changed their barriers by about 20% of their mean, and lowered 5 by over 0.1 eV. In a small cell, VASP's HSE06 repeated 172 sums of the two relaxation energies to 0.3% of their mean in the wider gaps, and to 0.5% in the narrower. In one more it ended in another electronic state, and was 55% higher. A barrier that rests on an extended curve is rough. Searching 47 defects again, with three times the random moves, found a state that was over 0.1 eV lower at 5 of their 154 stable charges (3%), all in oxides.", "definitions": "Q is the mass-weighted distance along the straight line from the higher charge's minimum (x = 0) to the lower's (x = 1). A charge's relaxation energy is its energy at the other's structure above its own minimum. Its phonon energy is from the cell's curvature along Q about that minimum, and its Huang–Rhys factor counts the phonons in its relaxation. A barrier on the curves is the least classical energy at which the two states meet, with the carrier at its band's edge. Tunnelling or a crossing off the line can make a real activation energy far lower, and a repulsive centre's field adds to it. Marcus's is (released − λ)²/4λ, for the mean relaxation energy λ, where the two are within twofold. A capture is inverted if it releases more than the final charge's relaxation energy. Light's energies are vertical ones, between the level and that band's edge. They're given where they lie in the gap and both charges keep the carrier on the defect, and don't show that it glows. A width is at half height, for a Gaussian. It takes one vibration along the line for all those in the cell, and so is narrower than they would give wherever soft and stiff ones both take part. A cross-section is for direct capture by many phonons alone, into one final structure, and is the coefficient over √(3kT/m), with the density-of-states mass. It leaves out capture through excited or hydrogen-like states, other vibrations, Auger capture and light, so a real one can be far larger. The carrier is taken to be in its band, though many oxides trap holes by themselves. A host's atom between the sites, with an empty site beside it, has sometimes just swung aside by about 1 Å, with its bonds whole. A small v is a vacancy.", "notes_with_values_in_HSE06_unless_they_name_another_method": ["Some of these results are doubtful; see the notes after them."], "band_gap_eV": {"HSE06": 0.79, "DD-r²SCAN": 0.7, "HISS": 1.06, "r²SCAN": 0.45}, "level_above_valence_band_eV": {"HSE06": 0.72, "DD-r²SCAN": 0.71, "HISS": 0.97, "r²SCAN": 0.55}, "distance_between_the_minima_u½Å": {"HSE06": 1.16, "DD-r²SCAN": 1.15, "HISS": 1.08, "r²SCAN": 1.15}, "longest_move_of_an_atom_Å": {"HSE06": 0.05, "DD-r²SCAN": 0.05, "HISS": 0.04, "r²SCAN": 0.05}, "states": [{"charge": 0, "net_spin_μB": 2, "structure_in_HSE06": "One Mo lies on a 4-fold site of Ge, with 4 Ge at 2.49 Å.", "relaxation_energy_eV": {"HSE06": 0.06, "DD-r²SCAN": 0.07, "HISS": 0.06, "r²SCAN": 0.06}, "phonon_energy_meV": {"HSE06": 20, "DD-r²SCAN": 20, "HISS": 21, "r²SCAN": 20}, "Huang_Rhys_factor": {"HSE06": 3.3, "DD-r²SCAN": 3.3, "HISS": 3.0, "r²SCAN": 3.2}}, {"charge": -1, "net_spin_μB": 1, "structure_in_HSE06": "One Mo lies on a 4-fold site of Ge, with 4 Ge at 2.45 Å.", "relaxation_energy_eV": {"HSE06": 0.07, "DD-r²SCAN": 0.07, "HISS": 0.07, "r²SCAN": 0.06}, "phonon_energy_meV": {"HSE06": 20, "DD-r²SCAN": 21, "HISS": 22, "r²SCAN": 20}, "Huang_Rhys_factor": {"HSE06": 3.2, "DD-r²SCAN": 3.2, "HISS": 3.0, "r²SCAN": 3.1}}], "electron_capture": {"reaction": "Mo_Ge(0) + e⁻ → Mo_Ge(-1)", "centre": "neutral", "energy_released_eV": {"HSE06": 0.07, "DD-r²SCAN": 0.0, "HISS": 0.1, "r²SCAN": -0.1}, "barrier_on_the_curves_eV": {"HSE06": 0.0, "DD-r²SCAN": 0.02, "HISS": 0.0, "r²SCAN": 0.11}, "Marcus's_barrier_eV": {"HSE06": 0.0, "DD-r²SCAN": 0.02, "HISS": 0.0, "r²SCAN": 0.11}, "absorbed_light_that_frees_the_carrier_eV": {"HSE06": 0.14, "DD-r²SCAN": 0.06, "HISS": 0.16}, "doubts_on_the_cross_section": "The coupling along the line is very weak, as it is where symmetry forbids it, so other vibrations, or a band just past the edge, may carry the capture.", "direct_multiphonon_cross_section_at_300_K_cm²": {"HSE06": 2.6e-19, "DD-r²SCAN": 3.1e-20, "HISS": 2.5e-19}, "its_range_among_the_hybrids_in_decades": 0.9, "in_HSE06": {"coupling_eV_per_u½Å": 0.0001, "coupling_taken_at": "Mo_Ge(-1)", "Sommerfeld_factor_at_300_K": 1.0, "coefficient_at_300_K_cm³_per_s": 6.5e-12, "cross_section_cm²": {"150 K": 4.6e-19, "450 K": 1.8e-19}, "its_activation_energy_near_300_K_eV": -0.02}}, "hole_capture": {"reaction": "Mo_Ge(-1) + h⁺ → Mo_Ge(0)", "centre": "attractive", "energy_released_eV": {"HSE06": 0.72, "DD-r²SCAN": 0.71, "HISS": 0.97, "r²SCAN": 0.55}, "barrier_on_the_curves_eV": {"HSE06": 2.02, "DD-r²SCAN": 1.97, "HISS": "over 2.5", "r²SCAN": 1.13}, "Marcus's_barrier_eV": {"HSE06": 1.63, "DD-r²SCAN": 1.56, "HISS": "over 2.5", "r²SCAN": 0.95}, "emitted_light_eV": {"HSE06": 0.65, "DD-r²SCAN": 0.64, "HISS": 0.9}, "its_width_at_0_K_eV": {"HSE06": 0.08, "DD-r²SCAN": 0.09, "HISS": 0.09}, "absorbed_light_that_frees_the_carrier_eV": {"HSE06": 0.78, "HISS": 1.03}, "doubts_on_the_cross_section": "In HSE06 the capture releases over three times its relaxation energy, where one vibration gives far too little, and other routes usually take over. The coupling along the line is very weak, as it is where symmetry forbids it, so other vibrations, or a band just past the edge, may carry the capture. An attractive centre often captures much faster through its hydrogen-like states.", "direct_multiphonon_cross_section_at_300_K_cm²": {"HSE06": "under 1e-24", "DD-r²SCAN": "under 1e-24", "HISS": "under 1e-24", "r²SCAN": "under 1e-24"}, "in_HSE06": {"coupling_eV_per_u½Å": 0.0002, "coupling_taken_at": "Mo_Ge(-1)", "Sommerfeld_factor_at_300_K": 3.2}}, "agreement_between_methods": {"the_level_lies": {"in the gap's upper half": "HSE06 and HISS", "outside the gap": "DD-r²SCAN and r²SCAN"}, "the_lower_barrier_on_the_curves_is": {"the electron's": "HSE06, DD-r²SCAN, HISS and r²SCAN"}, "the_electron's_capture_is": {"inverted": "HSE06 and HISS", "not inverted": "DD-r²SCAN and r²SCAN"}, "the_hole's_capture_is": {"inverted": "HSE06, DD-r²SCAN, HISS and r²SCAN"}, "range_of_λ_among_the_hybrids_as_percent_of_its_mean": 2}, "atoms_in_HSE06": {"orbital_that_takes_the_carrier": "By Löwdin's projections at x = 0.5 and one k-point, which can make like atoms differ, it has 72% on Mo1 (mostly d), and 3% on the half of the atoms that is furthest from the defect.", "bonds_and_near_distances_that_change_most_Å_from_0_to_-1": ["Ge2–Mo1 2.490 → 2.449", "Ge4–Mo1 2.490 → 2.449", "Ge3–Mo1 2.490 → 2.449", "Ge1–Mo1 2.490 → 2.449", "Ge3–Ge5 2.451 → 2.442", "Ge6–Ge1 2.451 → 2.442"], "columns": "atom | place at x = 0, in Å from the defect's middle | move to x = 1, in Å | moments at x = 0 and 1, in μB", "nearest_atoms": ["Mo1 | 0.00 0.00 0.00 | 0.00 0.00 0.00 | 1.86 0.92", "Ge1 | -1.44 -1.44 1.44 | 0.01 0.04 -0.01 | 0.01 0.01", "Ge2 | 1.44 -1.44 -1.44 | -0.01 0.04 0.01 | 0.01 0.01", "Ge3 | -1.44 1.44 -1.44 | 0.01 -0.04 0.01 | 0.01 0.01", "Ge4 | 1.44 1.44 1.44 | -0.01 -0.04 -0.01 | 0.01 0.01", "Ge5 | -2.84 0.00 -2.84 | 0.00 0.00 0.00 | 0.01 0.01", "Ge6 | -2.84 0.00 2.84 | 0.00 0.00 0.00 | 0.01 0.01"]}, "curves_in_HSE06": {"columns": "x | Q in u½Å | the cell's energy in eV above its own minimum, of Mo_Ge(0) | of Mo_Ge(-1). Brackets mark a point that the curve leaves out, as one charge's electrons are changing their state there or before it, and a dash one that wasn't obtained.", "points": ["-6.90 | -8.04 | 2.575 | –", "-4.94 | -5.75 | 1.382 | –", "-3.15 | -3.67 | 0.586 | (0.990)", "-1.48 | -1.73 | 0.134 | 0.390", "0.00 | 0.00 | 0.000 | 0.066", "0.25 | 0.29 | 0.004 | 0.037", "0.50 | 0.58 | 0.016 | 0.017", "0.75 | 0.87 | 0.036 | 0.004", "1.00 | 1.16 | 0.065 | 0.000", "2.45 | 2.86 | 0.401 | 0.146", "3.92 | 4.57 | 1.060 | 0.613", "5.37 | 6.25 | 2.039 | 1.414", "6.83 | 7.96 | 3.402 | 2.616"]}, "host_crystal": {"primitive_cell_Å": ["0.0000 2.8289 -2.8289", "-2.8285 -2.8288 0.0000", "0.0000 2.8289 2.8289"], "supercell_matrix": [[3, 6, 3], [3, 0, 3], [3, 0, -3]], "nearest_image_Å": 17, "means_over_directions_in_HSE06": {"optical_permittivity": 15.36, "static_permittivity": 15.4}, "masses_of_one_band_and_valley_in_HSE06": {"electron": {"density_of_states": 0.21, "harmonic_mean": 0.12}, "hole": {"density_of_states": 0.39, "harmonic_mean": 0.077}}}, "notes_on_the_results": {"notes_with_values_in_HSE06_unless_they_name_another_method": ["In the search for starts Mo_Ge(-1) had another spin within 0.1 eV, so its spin is undecided.", "In DD-r²SCAN and r²SCAN the level lies outside the gap, so one of the two charges would give up its carrier to a band."]}, "run_times": ["HSE06 relaxation and search for lower electronic states in our DFT code, 3 runs (216 atoms): 41 to 68 s each on one H200.", "HSE06 in our DFT code: both charges' relaxations, the points of both curves, and the searches for lower electronic states (216 atoms): 596 s on one H200.", "HSE06 relaxation of the perfect supercell, and band edges in the primitive cell, in our DFT code (216 atoms): 15 s on one H100.", "HSE06 electron–phonon couplings with the band edges in our DFT code (216 atoms): 247 s on one H200.", "DD-r²SCAN in our DFT code: both charges' relaxations, the points of both curves, and the searches for lower electronic states (216 atoms): 922 s on one H200.", "DD-r²SCAN relaxation of the perfect supercell, and band edges in the primitive cell, in our DFT code (216 atoms): 23 s on one H200.", "HISS in our DFT code: both charges' relaxations, the points of both curves, and the searches for lower electronic states (216 atoms): 813 s on one H200.", "HISS relaxation of the perfect supercell, and band edges in the primitive cell, in our DFT code (216 atoms): 36 s on one H200.", "r²SCAN in our DFT code: both charges' relaxations, the points of both curves, and the searches for lower electronic states (216 atoms): 4,982 s on 32 vCPUs (AMD EPYC).", "r²SCAN relaxation of the perfect supercell, and band edges in the primitive cell, in our DFT code (216 atoms): 61 s on 32 vCPUs (AMD EPYC)."]}